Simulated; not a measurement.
{"formula": "V5C2", "space_group": "C2/c", "property": "optical response and colour of a metal", "method": {"name": "r²SCAN", "program": "dft", "known_error": "In our tests on 21 metals, its reflectance near 633 nm missed the measured one by 4 percentage points in the median, but by 19 to 28 in copper, TiN and AuAl₂, and in an earlier test by 38 in VN."}, "notes": ["The spectrum is that of independent particles, without local fields or spin–orbit coupling. The free electrons' damping isn't calculated, but taken as 0.1 eV. The transitions between bands are smeared by 0.1 eV, and their lifetimes, which would smooth peaks and dips, are left out.", "A reflectance is a flat surface's at normal incidence, and the colour is that of its mirror reflection in daylight. They and ε are means over polarisations. The film is free-standing and has that mean ε, and the sunlight is AM1.5G. The sphere is far smaller than the wavelength, and a value for a range is a mean over photon energy.", "The lowest plasmon is taken as the first energy at which ε₁ rises through zero with an ε₂ under 2, or under 5 if that zero is sharp. The strongest peak of energy loss can lie far higher. Over 8 eV ε₁ often grazes zero, so the plasmon can be many eV wide, and another zero could have counted. Its energy hasn't been tested against measurement."], "values": {"unscreened_plasma_energy_of_free_electrons_eV": 2.14, "least_unscreened_plasma_energy_over_polarisations_eV": 1.67, "polarisation_of_plasmon_and_onset": "in the direction in which the crystal conducts best", "lowest_plasmon_eV": 13.05, "interband_onset_eV": null, "reflectance_percent": {"450 nm": 56, "550 nm": 56, "633 nm": 57, "650 nm": 58}, "permittivity_at_633_nm": {"ε1": 2.0, "ε2": 27}, "interband_ε2": {"0.5 eV": 84, "0.75 eV": 63, "1 eV": 53, "1.25 eV": 43, "1.5 eV": 34, "2 eV": 27, "3 eV": 20, "5 eV": 11}, "colour_CIELAB": {"L*": 80, "a*": 1, "b*": 0, "C*": 1}, "sunlight_absorbed_by_an_opaque_piece_percent": 40, "daylight_through_a_10_nm_film_percent": 17, "width_of_hyperbolic_range_eV": 0.0, "absorption_of_a_small_sphere_in_water_um2_per_um3": {"400 to 700 nm": 11, "700 to 1350 nm": 3.6}, "mean_interband_ε2_from_800_to_2500_nm": 53}, "structure": {"cell": {"a": 11.271, "b": 4.96, "c": 5.338, "beta": 97.32}, "sites": [["V", "4e", 0, 0.0835, 0.25], ["V", "8f", 0.0913, 0.416, 0.9213], ["V", "8f", 0.2162, 0.1081, 0.2942], ["C", "8f", 0.1053, 0.2102, 0.5849]], "relaxed_in": "r²SCAN", "starting_structure": "a calculated one from the Alexandria database"}, "ground_state": {"method": "r²SCAN", "program": "dft", "energy_above_hull_meV_per_atom": 42, "magnetic_order": "none"}, "notes_on_the_results": {"notes": ["The free electrons' plasma energy is 2.14 eV (2.7 at 16° from a, 2.0 at 24° from c and 1.7 along b). The plasmon is given for light polarised in the direction in which the crystal conducts best. That polarisation's ε₁ first rises through zero at 0.21 eV, but with an ε₂ of 215 that is too damped to count as a plasmon. The lowest zero that is sharp, or has little loss, is the plasmon at 13.05 eV.", "For light polarised in the direction in which the crystal conducts best, the ε₂ of the transitions between bands is already over 1 at 0.3 eV, the lowest energy that is looked at, so no onset is given. A clear window, in which it stays under 1 just above the plasmon, is looked for only where the plasmon lies under 5 eV.", "At 633 nm, depending on the polarisation, the reflectance runs from 56 to 59%, a contrast of 3 points.", "The absorption of a small sphere of it in water has no strong, clear peak between 0.5 and 5 eV, but rises to 48 μm² per μm³ by 5 eV. The sphere's plasmon needs ε₁ near −3.5 and a small ε₂.", "From 1.19 eV to 1.54 eV, ε₁ is negative for one polarisation and positive for another, and that is the widest of several such stretches. But to count as hyperbolic it has to be larger in size than ε₂ in both, and no such range is 0.05 eV wide. Within that stretch it comes nearest at 1.40 eV, where ε is −2.0 + 40i nearly perpendicular to the bc plane and 7.5 + 35i at 3° from c."]}, "run_times": {"this_property": ["r²SCAN single point with independent-particle optics (14 atoms, 392 k-points, 100 empty bands): 28 min on 16 vCPUs (AMD EPYC)."]}}